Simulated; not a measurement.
{"formula": "NaBiO3", "space_group": "R-3", "property": "the gap in a hybrid whose share of exact exchange follows the crystal's screening", "method": {"name": "a dielectric-dependent hybrid, starting from the crystal as relaxed in r²SCAN", "program": "dft", "run_in": "DD-r²SCANH with spin–orbit coupling", "in_general": "DD-r²SCANH is r²SCAN with a share 1/ε∞ of exact exchange at every range. Elements beyond Ni bring spin–orbit coupling, except beside some lanthanides. Zero-point motion, narrowing wide gaps by up to 1 eV, is omitted. Allowing for both, over 39 solids (Riemelmoser et al., 2026, Nat. Commun. 17, 8323) its mean error was 0.1 eV for gaps under 4.5 eV and 0.4 above. HSE06 rivals it only below 2 eV. The DFT code gives the permittivity and the levels, and our own scripts find the band edges among them.", "caveats": ["This hybrid has no fitted number, but its authors chose r²SCAN as its base by agreement with measured band gaps, and this crystal may have been among those compared."]}, "notes": ["The DFT code calculated the crystal as relaxed in r²SCAN, with no atom moved, in the dielectric-dependent hybrid DD-r²SCANH, which here is r²SCAN with 24.9% exact exchange at every range."], "structure": {"cell": {"a": 5.586, "c": 15.893}, "sites": [["Na", "6c", 0, 0, 0.1388], ["Bi", "6c", 0, 0, 0.3433], ["O", "18f", 0.0169, 0.3869, 0.9254]], "relaxed_in": "r²SCAN", "starting_structure": "a measured one from the Crystallography Open Database"}, "values": {"band_gap_by_DD-r²SCANH_in_eV": 3.59, "excess_of_the_least_direct_gap_over_the_band_gap_by_DD-r²SCANH_in_eV": 0.07, "electronic_permittivity_by_r²SCAN": 4.01}, "notes_on_the_results": {"notes": ["That share is the inverse of the electronic permittivity, which by perturbation theory in r²SCAN is 4.01, the mean of the principal values 3.06, 4.49 and 4.49.", "Band gap in DD-r²SCANH, with spin–orbit coupling: 3.59 eV, indirect, from a point near k = (0.25, 0.25, 0) to Γ. The least direct gap is 3.67 eV, at Γ. Without the coupling the band gap is 3.58 eV. Here k is in the reciprocal axes of the conventional cell."]}, "run_times": {"this_calculation": ["r²SCAN DFPT permittivity and Born charges with their ground state (10 atoms, 100 k-points, 100-point k-mesh for the density and further k-points of its own for the field's response): 8 s on 16 vCPUs (AMD EPYC).", "r²SCAN-based global hybrid single point with band energies (10 atoms, 4×4×4 k-mesh, bands at 2 k-points): 20 s on 16 vCPUs (Intel Xeon).", "r²SCAN+SOC single point with band energies (10 atoms, 50 k-points, with a search for the band edges over many further k-points): 5 s on 16 vCPUs (AMD EPYC).", "r²SCAN-based global hybrid+SOC single point with band energies (10 atoms, 4×4×4 k-mesh, bands at 1 k-point): 75 s on 16 vCPUs (AMD EPYC).", "Together these used 29 vCPU-minutes."]}}